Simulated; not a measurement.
{"formula": "Ba2GaNbO6", "space_group": "Fm-3m", "property": "point defect", "of": {"defect": "Ga on Nb's site"}, "method": {"name": "HSE06 supercell at one k-point, with the atoms held where r²SCAN left them after a search in PBEsol, and corrected for its size", "program": "VASP 6.6.1, with our DFT code for the band gap and the permittivities, and pydefect 0.10.1 for the correction", "known_error": "This sort of defect wasn't checked systematically, but donors' levels deeper than 0.1 eV were 0.3 eV from measured ones on average, and anion vacancies' 0.5 eV; it binds localised holes less deeply than our study in r²SCAN, by up to 2 eV in the widest gaps."}, "notes": ["Only the nearest neighbours are listed, so longer bonds may be left out.", "In such a compound of Nb, HSE06's gap may be too wide as well as too narrow, and the levels' depths err with it.", "The remaining notes are on the crystal's structure and ground state.", "In a wide-gap oxide of Ti, V, Nb, Ta, Mo or W, the gap in r²SCAN is typically 0 to 15% below the measured edge of absorption, by our tests."], "caution": "Some of these results are doubtful; see the notes after them.", "structure": {"cell": {"a": 8.064}, "sites": [["Ba", "8c", 0.25, 0.25, 0.25], ["Ga", "4a", 0, 0, 0], ["Nb", "4b", 0.5, 0.5, 0.5], ["O", "24e", 0.2516, 0, 0]], "relaxed_in": "r²SCAN", "starting_structure": "a calculated one from the Alexandria database"}, "values": {"host_band_gap_eV": 4.81, "stable_charges": null, "transition_levels": [{"charges": "+1/-1", "above_valence_band_eV": null, "below_conduction_band_eV": null}, {"charges": "-1/-2", "above_valence_band_eV": 0.89, "below_conduction_band_eV": 3.92}]}, "ground_state": {"method": "r²SCAN", "program": "our DFT code", "energy_above_hull_meV_per_atom": 0, "magnetic_order": "none"}, "notes_on_the_results": {"notes": ["Charges from +4 to −2 were calculated, in a supercell of 60 atoms whose images lie 9.9 Å apart. There, at one mean-value k-point, away from Γ, VASP relaxed 23 defect structures with PBEsol, and then, with r²SCAN, the best at each charge that the defect held. A relaxation stops, often at its first step in the second functional, once it is predicted to gain under 4 meV more in the first or 8 meV in the second, and that gain is counted. One that runs out of steps may have up to 50 meV left. The size correction (after Kumagai and Oba) uses a static permittivity of 33.", "VASP then ran HSE06 on five of the defect's structures and on the perfect cell, with the atoms held. Those are the states that were stable in r²SCAN or might become so, and the hybrid hasn't tested any other charge. The valence-band top is the perfect cell's highest level, moved by r²SCAN's step from its k-point to the true top, and the gap of 4.8 eV is HSE06's by our DFT code.", "The study in r²SCAN has these doubts. At a charge of +1, but for the move of the valence-band top to HSE06's, holes are bound hardly more deeply than in the perfect crystal, if at all, and may lie on the host. So that charge isn't counted. By this method a hole also traps itself in the perfect crystal, by 0.32 eV, so no more than the rest of its depth binds it to the defect. Whether a charge more positive than 0 is stable isn't known, since that turns on an energy that this method can't give. The hybrid ran only on its structures, so a level beside a charge of +1 isn't settled here either.", "As the Fermi level rises through the gap, the defect's charge seems to go from +1 to −1, then −2. (+1/−1) isn't settled, and came out 0.85 eV above the valence-band top and 3.96 eV below the conduction-band bottom. It takes more than one electron at once (negative U), and there the charge 0 lies 0.50 eV higher. (−1/−2) lies 0.89 eV above the valence-band top and 3.92 eV below the conduction-band bottom.", "Counting from the valence-band top, the study from r²SCAN's energies, in the same gap, has (+1/0) at 0.68 eV; (0/−1) at 0.96 eV; (−1/−2) at 1.15 eV. That study's energy at a charge of −1 isn't plain r²SCAN's, whose self-interaction tends to spread a carrier. The trapped hole's energy is taken from its orbital, as calculated in the same structure without that carrier. Not all of that study's levels are settled.", "At a charge of −2, it has 6 O at 2.04 Å, where Nb had 6 O at 2.00 Å. At a charge of −1, with one unpaired electron and 59% of the atoms' spin on one O, it has 6 O at 1.97 to 2.09 Å, where Nb had 6 O at 2.00 Å. At a charge of +1, with one unpaired electron and 44% of the atoms' spin on one O, it has 6 O at 1.83 to 2.07 Å, where Nb had 6 O at 2.00 Å, and lies 0.4 Å off the site, and one O atom has moved 0.9 Å off its site, and two O have formed a bond of 1.52 Å.", "At a charge of +1, HSE06 leaves a force of 1.0 eV/Å, net of any in the perfect cell, on an atom, so that state might gain up to some tenths of an eV by relaxing. With self-interaction taken out, the study in r²SCAN traps a hole 1.15 eV from the valence-band top, at a charge of −1. Methods can differ by half an eV or more on such a carrier, even on one structure."]}, "run_times": {"this_property": ["Our DFT code, r²SCAN single point (10 atoms, 4×4×4 k-mesh): 5 s on 4 vCPUs (Intel Xeon).", "Our DFT code, HSE06 single point with band energies (10 atoms, 4×4×4 k-mesh, bands at 1 k-point): 11 s on 16 vCPUs (AMD EPYC).", "Our DFT code, r²SCAN single point with band energies (10 atoms, 5×5×5 k-mesh, bands at 4 k-points): 5 s on 4 vCPUs (Intel Xeon).", "Our DFT code, r²SCAN DFPT Γ-point phonons, permittivity and Born charges with their ground state (10 atoms, 4×4×4 k-mesh, further k-points of its own for the field's response): 54 s on 4 vCPUs (Intel Xeon).", "pydefect, finite-size charge corrections, 32 runs: 2 to 3 s each on 4 vCPUs, summing to 74 s.", "Its runs, timed or not, include those on the perfect crystal, and the semilocal search for the defect's structures."]}}